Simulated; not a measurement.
{"formula": "KYHP3O10", "space_group": "P-1", "property": "Seebeck coefficient against doping and temperature", "of": {"carriers": "holes"}, "method": {"name": "Boltzmann equation at a constant relaxation time, on HSE06's bands with spin–orbit coupling, as our own script fitted them to its levels and r²SCAN's", "program": "The DFT code and BoltzTraP2 26.3.1", "known_error": "In our only tests with gaps over 1 eV in r²SCAN, on three oxides and TiCoSb, whose gaps reach 2.2 eV, it fell short of all 14 measured coefficients, typically by a third."}, "notes": ["BoltzTraP2 interpolated the bands from 193 k-points that symmetry leaves distinct, and misses further points near the edges by about 1 meV.", "Each mass is that of one parabolic band with as many holes and the same conductivity or Seebeck coefficient.", "The values without an axis are for grains of all orientations side by side. In so low a symmetry the axes are the conductivity's principal ones, which are found anew at each doping and temperature.", "While one sign of carrier conducts, the coefficient depends on how the relaxation time changes with energy, and not on its length. The second set of values has scattering in proportion to the density of states, which in doped crystals missed measurements by more, nearly always falling short, and sometimes had the wrong sign.", "The highest power factor is sought among the dopings of 10¹⁷ to 10²¹ per cm³ that give the coefficient the carriers' own sign, and leave the Fermi level within 0.5 eV of the gap.", "Doping only moves the Fermi level in the static crystal's bands, which is crude at 10²¹ per cm³. Phonon drag and polarons are left out, and whether the crystal can be so doped or so heated isn't calculated.", "The remaining notes are on the crystal's structure and ground state.", "The gap in r²SCAN is typically 20 to 30% too narrow, by our tests."], "caution": "Some of these results are doubtful; see the notes after them.", "values": {"net_doping_per_cm3": [1e+18, 1e+19, 1e+20, 1e+21], "seebeck_coefficient_microvolt_per_K": {"300 K": [685, 487, 290, 103], "600 K": [737, 539, 340, 139], "900 K": [769, 571, 372, 172]}, "seebeck_coefficient_with_scattering_by_density_of_states_microvolt_per_K": {"300 K": [632, 434, 241, 85], "600 K": [713, 515, 317, 123], "900 K": [749, 551, 352, 153]}, "seebeck_coefficient_by_axis_microvolt_per_K": {"best conducting": {"300 K": [708, 510, 314, 123], "600 K": [748, 550, 351, 145], "900 K": [768, 569, 370, 166]}, "second": {"300 K": [651, 452, 254, 52], "600 K": [708, 510, 311, 114], "900 K": [765, 566, 369, 180]}, "third": {"300 K": [650, 451, 253, 57], "600 K": [720, 521, 323, 134], "900 K": [783, 584, 387, 198]}}, "conductivity_over_relaxation_time_1e18_per_ohm_m_s": {"300 K": [0.0042, 0.042, 0.41, 3.2], "600 K": [0.0027, 0.027, 0.26, 2.2], "900 K": [0.0018, 0.018, 0.18, 1.5]}, "conductivity_over_relaxation_time_by_axis_1e18_per_ohm_m_s": {"best conducting": {"300 K": [0.0075, 0.075, 0.75, 6.9], "600 K": [0.0056, 0.055, 0.55, 4.9], "900 K": [0.0038, 0.038, 0.37, 3.3]}, "second": {"300 K": [0.003, 0.03, 0.28, 1.7], "600 K": [0.0014, 0.014, 0.14, 0.99], "900 K": [0.00088, 0.0088, 0.086, 0.7]}, "third": {"300 K": [0.0021, 0.021, 0.19, 1.1], "600 K": [0.001, 0.01, 0.099, 0.73], "900 K": [0.00068, 0.0067, 0.066, 0.56]}}, "fermi_level_below_the_valence_band_top_eV": {"300 K": [-0.15, -0.09, -0.03, 0.05], "600 K": [-0.35, -0.24, -0.12, 0.02], "900 K": [-0.58, -0.4, -0.22, -0.03]}, "conductivity_mass_in_electron_masses": {"300 K": [6.7, 6.7, 6.9, 8.7], "600 K": [11, 11, 11, 13], "900 K": [16, 16, 16, 19]}, "seebeck_mass_in_electron_masses": {"300 K": [4.4, 4.4, 4.4, 3.7], "600 K": [3.3, 3.3, 3.3, 2.7], "900 K": [2.8, 2.8, 2.8, 2.5]}, "highest_power_factor_over_relaxation_time_1e10_W_per_m_K2_s": {"300 K": 4.7, "600 K": 4.9, "900 K": 4.6}, "doping_at_that_power_factor_per_cm3": {"300 K": 4e+20, "600 K": 5e+20, "900 K": 7e+20}, "seebeck_coefficient_at_that_power_factor_microvolt_per_K": {"300 K": 180, "600 K": 194, "900 K": 199}, "gap_of_these_bands_eV": 7.47}, "structure": {"cell": {"a": 6.868, "b": 7.643, "c": 8.529, "alpha": 73.44, "beta": 73.69, "gamma": 82.37}, "sites": [["K", "2i", 0.2047, 0.2155, 0.0402], ["Y", "2i", 0.2244, 0.1279, 0.5112], ["H", "2i", 0.3152, 0.7031, 0.0763], ["P", "2i", 0.1471, 0.536, 0.6357], ["P", "2i", 0.3306, 0.7302, 0.8111], ["P", "2i", 0.3317, 0.8104, 0.3411], ["O", "2i", 0.0441, 0.3462, 0.3405], ["O", "2i", 0.1338, 0.9303, 0.3734], ["O", "2i", 0.1352, 0.334, 0.6718], ["O", "2i", 0.1942, 0.8939, 0.7557], ["O", "2i", 0.2581, 0.6456, 0.0061], ["O", "2i", 0.2825, 0.5609, 0.7514], ["O", "2i", 0.282, 0.6013, 0.4463], ["O", "2i", 0.4175, 0.8066, 0.1606], ["O", "2i", 0.4451, 0.2471, 0.2476], ["O", "2i", 0.469, 0.87, 0.4266]], "relaxed_in": "r²SCAN", "starting_structure": "a calculated one from the Materials Cloud three-dimensional crystals database, as copied in the data set Massive Atomic Diversity"}, "ground_state": {"method": "r²SCAN", "program": "dft", "energy_above_hull_meV_per_atom": 0, "magnetic_order": "none"}, "notes_on_the_results": {"notes": ["The holes are so heavy that they may hop rather than move in bands, which the calculation assumes.", "The bands are r²SCAN's, corrected by a fit to HSE06's own levels at 37 k-points. Near the edges the fit misses a point that is left out of it by about 2 meV, on average.", "The bands have a gap of 7.47 eV, against a gap of 6.36 eV in r²SCAN with spin–orbit coupling.", "Within 0.3 eV of their top, the valence bands have maxima at the zone-boundary point k = (0, 0, 0.5) (one valley), at the zone-boundary point k = (0.5, 0, 0.5) (one valley, 0.21 eV lower) and at the zone-boundary point k = (0, 0.5, 0) (one valley, 0.25 eV lower). Here k is in the reciprocal axes of the conventional cell. Valleys with a barrier of under 15 meV between them count as one."]}, "run_times": {"this_property": ["r²SCAN+SOC single point with band energies, 6 runs (32 atoms, 24 k-points): from 40 s (bands at 7 k-points) to 88 s (bands at 51 k-points) on 16 vCPUs (Intel Xeon), summing to 6.5 min.", "Gaussian-process model of a hybrid's correction to the bands, 3 runs: 2 to 3 s each on 4 vCPUs (AMD EPYC), summing to 8 s.", "HSE06+SOC single point with band energies, 4 runs (32 atoms, 12 k-points, light settings): from 54 s to 2.9 min (both of those: bands at 6 k-points) on 32 vCPUs, summing to 8.2 min.", "BoltzTraP2, band interpolation and Boltzmann transport (32 atoms, 17 bands, 193 irreducible k-points): 9 s on 4 vCPUs (AMD EPYC).", "BoltzTraP2, band interpolation and search for valleys (32 atoms, 17 bands, 193 irreducible k-points): 3 s on 4 vCPUs (AMD EPYC).", "Together these used 6.1 vCPU-hours."]}}